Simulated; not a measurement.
{"formula": "Pb2I3Br", "space_group": "P6_3mc", "property": "electric field gradients and quadrupole couplings", "method": {"name": "r²SCAN+rVV10", "program": "dft", "known_error": "In our tests on 74 crystals, 83 quadrupole couplings of various elements lay typically 10% from the measured ones, and within 25% four times in five, though small ones can be far off."}, "notes": ["The gradients are for atoms at rest. Vzz is the tensor's principal value of largest size. A coupling is the size of eQVzz/h, for the isotope's tabulated quadrupole moment Q (Stone, IAEA, INDC(NDS)-0833, 2021). A site's number counts its element's sites in the structure's order.", "Spin–orbit coupling is left out, which can move the gradients at and beside Pb and I. In our tests it moved some heavy elements' by next to nothing, and Bi's in Bi₂Se₃ by over half.", "We haven't compared a gradient at Pb1 and Pb2 with measurement, so the known error doesn't cover it.", "The remaining notes are on the crystal's structure and ground state.", "Without spin–orbit coupling, the gap in r²SCAN+rVV10 of a halide of Tl or Pb is typically about 10% too narrow.", "With spin–orbit coupling a gap in r²SCAN+rVV10 is usually too narrow, so it needn't be nearer the real one than the gap without."], "values": {"sites": {"Pb1": {"Vzz_1e21_V_per_m2": 1.09, "asymmetry": 0.0}, "Pb2": {"Vzz_1e21_V_per_m2": 4.02, "asymmetry": 0.0}, "I1": {"Vzz_1e21_V_per_m2": 2.27, "asymmetry": 0.0, "isotope": "127I", "quadrupole_coupling_size_MHz": 37.8, "highest_NQR_line_MHz": 11.4}, "I2": {"Vzz_1e21_V_per_m2": 2.52, "asymmetry": 0.0, "isotope": "127I", "quadrupole_coupling_size_MHz": 41.9, "highest_NQR_line_MHz": 12.6}, "I3": {"Vzz_1e21_V_per_m2": 0.65, "asymmetry": 0.0, "isotope": "127I", "quadrupole_coupling_size_MHz": 10.8, "highest_NQR_line_MHz": 3.24}, "Br": {"Vzz_1e21_V_per_m2": -4.16, "asymmetry": 0.0, "Vzz_axis": "along c", "isotope": "79Br", "quadrupole_coupling_size_MHz": 31.0, "highest_NQR_line_MHz": 15.5}}}, "structure": {"cell": {"a": 4.531, "c": 27.295}, "sites": [["Pb", "2b", "1/3", "2/3", 0], ["Pb", "2b", "1/3", "2/3", 0.2604], ["I", "2a", 0, 0, 0.0697], ["I", "2b", "1/3", "2/3", 0.4307], ["I", "2b", "1/3", "2/3", 0.6906], ["Br", "2a", 0, 0, 0.3181]], "relaxed_in": "r²SCAN+rVV10", "starting_structure": "a calculated one from the Open Quantum Materials Database"}, "ground_state": {"method": "r²SCAN+rVV10", "program": "dft", "energy_above_hull_meV_per_atom": 12, "magnetic_order": "none"}, "notes_on_the_results": {"notes": ["By Löwdin's projections, Br's p orbital along the axis of Vzz holds 1.83 electrons, and the two across it 1.78 each on average. These counts move charge from anions to cations, so they compare only between sites with like neighbours, and to about 0.03 electron. In our tests an imbalance of under 0.2 electron followed the gradient poorly."]}, "run_times": {"this_property": ["r²SCAN+rVV10 single point with electric field gradients (12 atoms, 128 k-points): 67 s on 4 vCPUs (Intel Xeon).", "r²SCAN+rVV10 single point (12 atoms, 128 k-points): 69 s on 4 vCPUs (Intel Xeon).", "Together these used 9.1 vCPU-minutes."]}}